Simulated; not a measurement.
{"material": "K(110) on Ti-ended TiB₂(0001) (aluminium diboride structure)", "family": "metal films on borides", "design": {"metal": "K(110)", "substrate": "TiB2(0001):Ti"}, "interface": "K(110) on Ti-ended TiB₂(0001) (aluminium diboride structure)", "metal_structure": "bcc", "model": "A clean film on a clean face, at 0 K. It is strained to a common cell with at least six of its atoms to a layer, and never to a smaller one or a multiple of that, even where the two lattices match, so it usually meets the face at many different sites. The work of adhesion is the work to part them, or twice the metal's surface energy if that is less. The contact angle follows from it by the Young–Dupré equation.", "method": "r²SCAN+rVV10 with PAW at 450 eV, in the DFT code. The learned potential PET-MAD searched for the face's reconstruction and the film's placing, and DFT relaxed the lowest that it found, with the ceramic's lower half held and the film's outer layers rigid. There is no dipole correction. Each material's crystal and surface energy, and an insulator's band edges, were calculated once beforehand, and aren't among this design's timed runs.", "check_against_measurements": {"summary": "The work of adhesion was compared with published wetting, mostly read at second hand (Samsonov 1973, Passerone 2006 and 2007, and others). Nearly all is of liquid drops, whose works were divided by 0.78, the median ratio of the liquids' measured tensions to the calculated surface energies. On 18 pairs, changes were 1.21 J/m² off, against 1.36 for predicting none. All 18 were calculated to wet fully, though 13 were measured at over 90°, perhaps on oxidised faces. Each value is then twice the metal's surface energy, whatever the substrate. With one disputed pair, Cu on TiB₂, the method is no better than predicting no change. The height is unchecked. Those pairs are all on TiB₂, ZrB₂ and HfB₂, so the other borides are unchecked, as are films of Sb, Bi and compounds.", "properties": {"work of adhesion": {"bar": "missed, with an error in a change of 1.21 J/m² where at most 0.45 was allowed, and 55% of signs right where 80% were needed", "least_change_taken_as_resolved": "1.3 J/m²"}}}, "work_of_adhesion_J_per_m2": 0.26, "work_to_part_J_per_m2": 1.15, "work_to_part_before_sides_relax_J_per_m2": 1.17, "work_to_part_by_PET_MAD_J_per_m2": 1.31, "given_back_as_sides_relax_J_per_m2": {"film": 0.01, "ceramic": 0.0}, "contact_angle_degrees": 0, "metal_surface_energy_J_per_m2": 0.13, "ceramic_surface_energy_mean_of_both_faces_J_per_m2": 4.68, "first_layer_above_highest_ceramic_atom_angstrom": 3.26, "first_layer_to_nearest_ceramic_atom": {"K–Ti": {"least_angstrom": 3.31, "mean_angstrom": 3.5, "film_atoms": 6, "film_atoms_near_the_least": 6, "near_means_within_angstrom": 0.35}, "K–B": {"least_angstrom": 4.81, "mean_angstrom": 4.88, "film_atoms": 6, "film_atoms_near_the_least": 6, "near_means_within_angstrom": 0.35}}, "in_the_top_angstrom_of_a_cell_of_the_bare_face": "1 Ti", "area_angstrom2": 118.7, "film_principal_strains": [0.0078, -0.0125], "angle_as_laid_between_film_shortest_in_plane_bond_and_face_shortest_repeat_degrees": 0.0, "k_mesh": [3, 2, 1], "structure_relaxed_by_PET_MAD": {"cell_angstrom": [[-4.534, 7.853, 0.0], [-9.068, -10.47, 0.0], [0.0, 0.0, 33.808]], "elements": ["Ti", "Ti", "Ti", "Ti", "Ti", "Ti", "Ti", "Ti", "Ti", "Ti", "Ti", "Ti", "Ti", "Ti", "Ti", "B", "B", "B", "B", "B", "B", "B", "B", "B", "B", "B", "B", "B", "B", "B", "B", "B", "B", "B", "B", "B", "B", "B", "B", "B", "B", "B", "B", "B", "B", "Ti", "Ti", "Ti", "Ti", "Ti", "Ti", "Ti", "Ti", "Ti", "Ti", "Ti", "Ti", "Ti", "Ti", "Ti", "B", "B", "B", "B", "B", "B", "B", "B", "B", "B", "B", "B", "B", "B", "B", "B", "B", "B", "B", "B", "B", "B", "B", "B", "B", "B", "B", "B", "B", "B", "Ti", "Ti", "Ti", "Ti", "Ti", "Ti", "Ti", "Ti", "Ti", "Ti", "Ti", "Ti", "Ti", "Ti", "Ti", "B", "B", "B", "B", "B", "B", "B", "B", "B", "B", "B", "B", "B", "B", "B", "B", "B", "B", "B", "B", "B", "B", "B", "B", "B", "B", "B", "B", "B", "B", "K", "K", "K", "K", "K", "K", "K", "K", "K", "K", "K", "K", "K", "K", "K", "K", "K", "K", "K", "K", "K", "K", "K", "K"], "positions_angstrom": [[-10.572, -2.621, 13.46], [-9.067, -0.007, 13.452], [-7.553, 2.621, 13.456], [-6.04, 5.237, 13.406], [-9.059, -5.228, 13.444], [-7.561, -2.619, 13.412], [-6.046, 0.003, 13.463], [-4.536, 2.625, 13.453], [-12.09, -5.233, 13.463], [-7.551, -7.847, 13.461], [-6.044, -5.228, 13.452], [-4.528, -2.618, 13.464], [-3.016, -0.006, 13.447], [-10.58, -7.858, 13.465], [-13.601, -2.623, 13.45], [-10.58, -4.362, 11.865], [-9.072, -1.742, 11.849], [-7.557, 0.875, 11.867], [-6.045, 3.488, 11.85], [-9.068, -6.98, 11.868], [-7.555, -4.364, 11.845], [-6.041, -1.74, 11.861], [-4.535, 0.875, 11.868], [-3.021, 3.492, 11.869], [-12.089, -1.743, 11.87], [-10.578, 0.875, 11.865], [-4.533, -4.36, 11.868], [-3.027, -1.742, 11.852], [-1.512, 0.875, 11.861], [-4.529, 6.111, 11.849], [-9.071, -3.49, 11.846], [-7.556, -0.867, 11.854], [-6.045, 1.746, 11.867], [-4.529, 4.362, 11.852], [-7.555, -6.107, 11.861], [-6.04, -3.488, 11.856], [-4.535, -0.871, 11.87], [-3.024, 1.746, 11.867], [-10.579, -6.108, 11.871], [-10.58, -0.871, 11.866], [-9.068, 1.746, 11.868], [-7.56, 4.362, 11.856], [-1.511, -0.868, 11.845], [-9.067, -8.723, 11.869], [-12.088, -3.489, 11.867], [-10.58, -2.616, 10.268], [-9.068, 0.003, 10.269], [-7.557, 2.618, 10.269], [-6.045, 5.236, 10.267], [-9.068, -5.236, 10.269], [-7.556, -2.615, 10.268], [-6.044, 0.003, 10.269], [-4.532, 2.618, 10.27], [-3.02, 5.236, 10.267], [-7.556, -7.851, 10.27], [-6.043, -5.234, 10.269], [-4.534, -2.616, 10.266], [-3.024, 0.003, 10.269], [-1.511, 2.619, 10.27], [0.002, 0.004, 10.269], [-10.579, -4.363, 8.652], [-9.068, -1.745, 8.652], [-7.556, 0.872, 8.652], [-6.045, 3.49, 8.652], [-9.068, -6.98, 8.652], [-7.556, -4.363, 8.652], [-6.045, -1.745, 8.652], [-4.534, 0.872, 8.652], [-3.022, 3.49, 8.652], [-12.09, -1.745, 8.652], [-6.045, -6.98, 8.652], [-4.534, -4.363, 8.652], [-3.022, -1.745, 8.652], [-1.511, 0.872, 8.652], [-4.534, 6.108, 8.652], [-9.068, -3.49, 8.652], [-7.556, -0.872, 8.652], [-6.045, 1.745, 8.652], [-4.534, 4.363, 8.652], [-7.556, -6.108, 8.652], [-6.045, -3.49, 8.652], [-4.534, -0.872, 8.652], [-3.022, 1.745, 8.652], [-10.579, -6.108, 8.652], [-10.579, -0.872, 8.652], [-9.068, 1.745, 8.652], [-3.022, -3.49, 8.652], [-1.511, -0.872, 8.652], [-9.068, -8.725, 8.652], [-12.09, -3.49, 8.652], [-10.579, -2.618, 6.996], [-9.068, -0.0, 6.996], [-7.556, 2.618, 6.996], [-6.045, 5.235, 6.996], [-9.068, -5.235, 6.996], [-7.556, -2.618, 6.996], [-6.045, -0.0, 6.996], [-4.534, 2.618, 6.996], [-3.022, 5.235, 6.996], [-7.556, -7.853, 6.996], [-6.045, -5.235, 6.996], [-4.534, -2.618, 6.996], [-3.022, -0.0, 6.996], [-1.511, 2.618, 6.996], [0.0, 0.0, 6.996], [-10.579, -4.363, 5.5], [-9.068, -1.745, 5.5], [-7.556, 0.872, 5.5], [-6.045, 3.49, 5.5], [-9.068, -6.98, 5.5], [-7.556, -4.363, 5.5], [-6.045, -1.745, 5.5], [-4.534, 0.872, 5.5], [-3.022, 3.49, 5.5], [-12.09, -1.745, 5.5], [-6.045, -6.98, 5.5], [-4.534, -4.363, 5.5], [-3.022, -1.745, 5.5], [-1.511, 0.872, 5.5], [-4.534, 6.108, 5.5], [-9.068, -3.49, 5.5], [-7.556, -0.873, 5.5], [-6.045, 1.745, 5.5], [-4.534, 4.363, 5.5], [-7.556, -6.108, 5.5], [-6.045, -3.49, 5.5], [-4.534, -0.873, 5.5], [-3.022, 1.745, 5.5], [-10.579, -6.108, 5.5], [-10.579, -0.873, 5.5], [-9.068, 1.745, 5.5], [-3.022, -3.49, 5.5], [-1.511, -0.873, 5.5], [-9.068, -8.725, 5.5], [-12.09, -3.49, 5.5], [-12.245, -1.882, 16.712], [-9.238, 1.571, 16.696], [-15.339, -5.467, 16.652], [-14.673, 1.995, 16.736], [-11.538, 5.383, 16.659], [-17.594, -1.578, 16.724], [-14.977, -1.735, 20.753], [-11.973, 1.807, 20.775], [-8.931, 5.264, 20.8], [-12.704, -5.673, 20.794], [-9.693, -2.122, 20.797], [-6.67, 1.345, 20.745], [-12.346, -1.95, 24.559], [-9.324, 1.54, 24.559], [-15.369, -5.44, 24.559], [-14.613, 1.976, 24.559], [-11.591, 5.466, 24.559], [-17.636, -1.514, 24.559], [-14.991, -1.732, 28.308], [-11.969, 1.758, 28.308], [-8.946, 5.248, 28.308], [-12.724, -5.658, 28.308], [-9.702, -2.168, 28.308], [-6.679, 1.322, 28.308]]}, "structure_relaxed_by_DFT": {"cell_angstrom": [[-4.534, 7.853, 0.0], [-9.068, -10.47, 0.0], [0.0, 0.0, 33.808]], "elements": ["Ti", "Ti", "Ti", "Ti", "Ti", "Ti", "Ti", "Ti", "Ti", "Ti", "Ti", "Ti", "Ti", "Ti", "Ti", "B", "B", "B", "B", "B", "B", "B", "B", "B", "B", "B", "B", "B", "B", "B", "B", "B", "B", "B", "B", "B", "B", "B", "B", "B", "B", "B", "B", "B", "B", "Ti", "Ti", "Ti", "Ti", "Ti", "Ti", "Ti", "Ti", "Ti", "Ti", "Ti", "Ti", "Ti", "Ti", "Ti", "B", "B", "B", "B", "B", "B", "B", "B", "B", "B", "B", "B", "B", "B", "B", "B", "B", "B", "B", "B", "B", "B", "B", "B", "B", "B", "B", "B", "B", "B", "Ti", "Ti", "Ti", "Ti", "Ti", "Ti", "Ti", "Ti", "Ti", "Ti", "Ti", "Ti", "Ti", "Ti", "Ti", "B", "B", "B", "B", "B", "B", "B", "B", "B", "B", "B", "B", "B", "B", "B", "B", "B", "B", "B", "B", "B", "B", "B", "B", "B", "B", "B", "B", "B", "B", "K", "K", "K", "K", "K", "K", "K", "K", "K", "K", "K", "K", "K", "K", "K", "K", "K", "K", "K", "K", "K", "K", "K", "K"], "positions_angstrom": [[-10.567, -2.624, 13.431], [-9.067, -0.015, 13.424], [-7.55, 2.625, 13.429], [-6.043, 5.236, 13.389], [-9.056, -5.225, 13.414], [-7.562, -2.622, 13.395], [-6.051, -0.005, 13.433], [-4.538, 2.63, 13.423], [-12.101, -5.233, 13.433], [-7.554, -7.845, 13.43], [-6.052, -5.225, 13.424], [-4.53, -2.62, 13.44], [-3.016, -0.014, 13.418], [-10.582, -7.86, 13.431], [-13.614, -2.63, 13.42], [-10.58, -4.364, 11.888], [-9.07, -1.745, 11.878], [-7.557, 0.872, 11.891], [-6.046, 3.488, 11.877], [-9.068, -6.981, 11.89], [-7.555, -4.364, 11.874], [-6.044, -1.745, 11.883], [-4.534, 0.871, 11.89], [-3.022, 3.489, 11.889], [-12.091, -1.746, 11.892], [-10.578, 0.872, 11.889], [-4.534, -4.364, 11.889], [-3.026, -1.746, 11.877], [-1.512, 0.872, 11.886], [-4.532, 6.108, 11.875], [-9.069, -3.491, 11.874], [-7.556, -0.871, 11.88], [-6.045, 1.744, 11.89], [-4.532, 4.362, 11.877], [-7.556, -6.108, 11.885], [-6.042, -3.49, 11.88], [-4.535, -0.873, 11.889], [-3.024, 1.744, 11.889], [-10.579, -6.108, 11.891], [-10.58, -0.873, 11.889], [-9.067, 1.745, 11.89], [-7.558, 4.361, 11.879], [-1.512, -0.872, 11.873], [-9.067, -8.726, 11.891], [-12.089, -3.489, 11.889], [-10.58, -2.618, 10.27], [-9.068, 0.001, 10.271], [-7.557, 2.616, 10.271], [-6.045, 5.235, 10.267], [-9.068, -5.237, 10.269], [-7.556, -2.617, 10.268], [-6.044, 0.001, 10.272], [-4.533, 2.616, 10.27], [-3.021, 5.235, 10.271], [-7.556, -7.853, 10.273], [-6.044, -5.236, 10.27], [-4.534, -2.618, 10.269], [-3.024, 0.001, 10.269], [-1.511, 2.617, 10.273], [0.001, 0.002, 10.27], [-10.579, -4.363, 8.652], [-9.068, -1.745, 8.652], [-7.556, 0.872, 8.652], [-6.045, 3.49, 8.652], [-9.068, -6.98, 8.652], [-7.556, -4.363, 8.652], [-6.045, -1.745, 8.652], [-4.534, 0.872, 8.652], [-3.022, 3.49, 8.652], [-12.09, -1.745, 8.652], [-6.045, -6.98, 8.652], [-4.534, -4.363, 8.652], [-3.022, -1.745, 8.652], [-1.511, 0.872, 8.652], [-4.534, 6.108, 8.652], [-9.068, -3.49, 8.652], [-7.556, -0.872, 8.652], [-6.045, 1.745, 8.652], [-4.534, 4.363, 8.652], [-7.556, -6.108, 8.652], [-6.045, -3.49, 8.652], [-4.534, -0.872, 8.652], [-3.022, 1.745, 8.652], [-10.579, -6.108, 8.652], [-10.579, -0.872, 8.652], [-9.068, 1.745, 8.652], [-3.022, -3.49, 8.652], [-1.511, -0.872, 8.652], [-9.068, -8.725, 8.652], [-12.09, -3.49, 8.652], [-10.579, -2.618, 6.996], [-9.068, 0.0, 6.996], [-7.556, 2.618, 6.996], [-6.045, 5.235, 6.996], [-9.068, -5.235, 6.996], [-7.556, -2.618, 6.996], [-6.045, 0.0, 6.996], [-4.534, 2.618, 6.996], [-3.022, 5.235, 6.996], [-7.556, -7.853, 6.996], [-6.045, -5.235, 6.996], [-4.534, -2.618, 6.996], [-3.022, 0.0, 6.996], [-1.511, 2.618, 6.996], [0.0, 0.0, 6.996], [-10.579, -4.363, 5.5], [-9.068, -1.745, 5.5], [-7.556, 0.872, 5.5], [-6.045, 3.49, 5.5], [-9.068, -6.98, 5.5], [-7.556, -4.363, 5.5], [-6.045, -1.745, 5.5], [-4.534, 0.872, 5.5], [-3.022, 3.49, 5.5], [-12.09, -1.745, 5.5], [-6.045, -6.98, 5.5], [-4.534, -4.363, 5.5], [-3.022, -1.745, 5.5], [-1.511, 0.872, 5.5], [-4.534, 6.108, 5.5], [-9.068, -3.49, 5.5], [-7.556, -0.873, 5.5], [-6.045, 1.745, 5.5], [-4.534, 4.363, 5.5], [-7.556, -6.108, 5.5], [-6.045, -3.49, 5.5], [-4.534, -0.873, 5.5], [-3.022, 1.745, 5.5], [-10.579, -6.108, 5.5], [-10.579, -0.873, 5.5], [-9.068, 1.745, 5.5], [-3.022, -3.49, 5.5], [-1.511, -0.873, 5.5], [-9.068, -8.725, 5.5], [-12.09, -3.49, 5.5], [-12.28, -1.912, 16.694], [-9.262, 1.557, 16.691], [-15.348, -5.446, 16.683], [-14.649, 1.979, 16.71], [-11.6, 5.414, 16.699], [-17.607, -1.561, 16.704], [-14.968, -1.723, 20.753], [-11.964, 1.785, 20.748], [-8.939, 5.266, 20.762], [-12.709, -5.656, 20.768], [-9.698, -2.143, 20.775], [-6.664, 1.342, 20.76], [-12.345, -1.95, 24.59], [-9.322, 1.54, 24.59], [-15.367, -5.44, 24.59], [-14.612, 1.976, 24.59], [-11.589, 5.466, 24.59], [-17.634, -1.514, 24.59], [-14.99, -1.732, 28.338], [-11.967, 1.758, 28.338], [-8.944, 5.248, 28.338], [-12.723, -5.658, 28.338], [-9.7, -2.168, 28.338], [-6.678, 1.322, 28.338]]}, "work_of_adhesion_is_capped": "The calculated work to part is larger than the metal's own work of cohesion, so the work of adhesion is the latter. The work to part is the interface's, and a margin of under about 0.1 J/m² doesn't settle which would break first.", "run_times": ["search of a film's placings with PET-MAD (159 atoms): 72 s on 16 vCPUs (Intel Xeon).", "r²SCAN+rVV10 relaxation of a slab, 5 runs (24 to 159 atoms): 42 to 343 s each on 16 vCPUs (AMD EPYC, Intel Xeon)."]}